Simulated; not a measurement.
{"formula": "LaTaON2", "space_group": "P2_1/c", "property": "electronic permittivity and Born charges", "method": {"name": "HSE06 perturbation theory, with the ions held, on the structure from r²SCAN", "program": "dft", "known_error": "In our tests of HSE06 on 19 crystals without moments, the electronic permittivity was typically 2% from the measured one, and at worst 35% too low."}, "notes": ["The indices and the reflectance, at normal incidence, hold well below the gap and above the vibrations, and the polarisability is by Clausius and Mossotti's relation. A single permittivity is a mean over directions, and the single index and the reflectance follow from the mean electronic permittivity. The principal indices are listed lowest first, and the birefringence is their spread.", "Tensors have x along a and y in the plane of a and b, and a Born tensor is that of the atom at its site's listed position, with a row for each direction of the field. An element's sites are numbered in the structure's order.", "The structure's stability wasn't tested in HSE06.", "The values leave out spin–orbit coupling.", "The remaining notes are on the crystal's structure and ground state.", "The gap in r²SCAN is typically 20 to 30% too narrow, by our tests."], "structure": {"cell": {"a": 5.694, "b": 5.665, "c": 8.179, "beta": 90.03}, "sites": [["La", "4e", 0.2417, 0.2493, 0], ["Ta", "4e", 0.2631, 0.7459, 0.7497], ["O", "4e", 0.0638, 0.0708, 0.7488], ["N", "4e", 0.2211, 0.747, 0.5001], ["N", "4e", 0.4482, 0.0469, 0.2513]], "relaxed_in": "r²SCAN", "starting_structure": "a calculated one from the Open Quantum Materials Database"}, "values": {"electronic_permittivity": 7.97, "refractive_index": 2.82, "principal_refractive_indices": [2.665, 2.79, 3.003], "birefringence": 0.338, "reflectance_below_the_gap": 0.227, "electronic_polarisability_Å3_per_formula_unit": 11.0, "electronic_permittivity_tensor": [[7.1, 0, 0.01], [0, 7.79, 0], [0.01, 0, 9.02]], "born_charges_e": [{"site": "La", "mean": 4.17, "tensor": [[4.22, 0, -0.01], [0.01, 4.0, -0.01], [0, 0.09, 4.27]]}, {"site": "Ta", "mean": 8.15, "tensor": [[6.94, -0.35, 0.01], [0.58, 7.93, 0.01], [0.02, 0.04, 9.6]]}, {"site": "O", "mean": -3.49, "tensor": [[-3.99, 1.44, 0.01], [1.04, -3.27, 0.02], [0.01, 0.02, -3.21]]}, {"site": "N1", "mean": -4.53, "tensor": [[-3.14, -0.01, -0.02], [0, -2.98, 0.22], [-0.02, 0.11, -7.49]]}, {"site": "N2", "mean": -4.3, "tensor": [[-4.03, -1.76, 0], [-2.5, -5.69, -0.02], [0, -0.02, -3.18]]}]}, "ground_state": {"method": "r²SCAN", "program": "dft", "energy_above_hull_meV_per_atom": 0, "magnetic_order": "none"}, "notes_on_the_results": {"notes": ["The remaining notes are on the crystal's structure and ground state.", "The crystal's structure is within 0.1 Å of space group Pbcm."]}, "run_times": {"this_property": ["HSE06 single point (20 atoms, 18 k-points): 25 s on 16 vCPUs (Intel Xeon).", "HSE06 DFPT permittivity and Born charges with their ground state (20 atoms, 18 k-points, further k-points of its own for the field's response): 4.3 min on 16 vCPUs (Intel Xeon).", "Together these used 76 vCPU-minutes."]}}